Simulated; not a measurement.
{"film": "amorphous HfAl₂O₅", "guest": "W", "method": "Plane-wave PAW DFT in our DFT code, at Γ, in fixed periodic cells with one added atom of the guest. Many starts were proposed by a learned potential, and r²SCAN found every structure here, with a cutoff of 330 eV, coarse grids and a held total spin. Energies are single points at those structures, with a free spin and the program's search for lower electronic states, in r²SCAN, r²SCAN+rVV10 and PBEsol at 570 eV, and in HSE06 and DD-PBE0 at 510 eV. (The cutoffs are smooth, and the program's warnings quote their upper ends, 10% higher.) Another method may prefer another site, spin or path than r²SCAN's. DD-PBE0 is PBE0 with 1/ε∞ of exact exchange, here 0.3. A full shell with a wide gap was tested for a magnetic state only in r²SCAN. There is no spin–orbit coupling, and no thermal or zero-point term. A cell's highest filled and lowest empty Kohn–Sham levels are given where they lie at the guest, shifted for its images, which can put them outside the gap.", "cells": "The film is modelled by 6 periodic cells, with no surface, which were chosen from 8 for a low energy and a wide gap. First the learned potential PET-MAD-S 1.6 quenched them from the melt at a median rate of about 70 K/ps, with springs to keep hot anions from pairing. r²SCAN, in an earlier build of our DFT code, then aged each by keeping whichever of over 100 local disturbances lowered it, and r²SCAN+rVV10 relaxed it to zero stress. This record uses 2 of them.", "check_against_measurements": "We found no measured energy of solution or charge level to check these against. Ten ions' bonds in silica, two silicate glasses and As₂Se₃ were a mean of 3.7% from those in X-ray absorption, and mostly too long, which missed our mark of 3%. The measured ions have compensating charges nearby, which these lack, and six are in a glass of another composition.", "known_errors": "Cells scatter by a median 0.14 eV, and in 10 trials another seed's first search moved the stablest energy by a mean of 0.15 eV (each about 6% of a typical one), and at worst by 0.65 eV. In cells four times as large, 9 energies at charge +1 moved by a mean of 0.02 eV (about 1%), 16 at +2 by 0.10 eV (2%), and 10 at higher charges by 0.25 eV (5%), and at worst by 0.53 eV. About a tenth of charged sites have a potential that is centred away from the guest, and can be further off. VASP's r²SCAN, at the same structures, differed from 21 energies of solution by a mean of 0.04 eV (1.5%). A search twice as hard found a site over 0.1 eV lower for 16 of 81 charges, and ended that much higher for 3. Real films have rarer and deeper sites, and other defects, than a few small cells do, and their density may differ.", "film_alone": {"atoms_in_a_cell": {"Al": 28, "Hf": 14, "O": 70}, "density_g_per_cm3": 5.83, "r²SCAN_permittivity_at_Γ_as_a_median_of_three_cells": {"static": 13.56, "optical": 3.38}, "gap_at_Γ_eV": {"r²SCAN": 4.77, "r²SCAN+rVV10": 4.72, "PBEsol": 4.12, "HSE06": 5.89, "DD-PBE0": 7.15}}, "definitions": "An energy of solution is that of moving one atom from its own crystal (bcc W, relaxed in each semilocal method on a dense mesh), or from the vacuum, to the lowest site found in a cell. Any electrons go to or from the middle of that method's gap. A real contact sets another Fermi level, and each eV higher adds the charge × 1 eV, so a negative energy needn't mean that the metal dissolves. A charge is the whole cell's, and needn't be the guest's oxidation state. Its images are corrected by Kumagai and Oba's scheme. Charges from 0 to +5 were tried. A learned potential relaxed over 100 starts in a cell, in its voids and its bonds, and at each charge r²SCAN relaxed the lowest few and some others. In cell 2 r²SCAN also started from low sites found there for Ti, Ru and Mo. The guest replaces no atom, so a slow reaction with the film could end lower. A charge has values only if r²SCAN leaves no loose electron, hole or spin in the film in at least half of the cells, though the film's own bonds may take up or give a pair of electrons. A level under 0 or over the gap lies in a band. Two of the film's atoms count as bonded up to 0.33 Å over their covalent radii's sum, unless both are Si, Ge, B or P and they share two or more N, O or C neighbours. A bond is listed as broken or made only if their distance also changes by over 0.5 Å, and a metal's contacts with metals, Si or Ge aren't listed.", "stablest_charge_at_mid-gap": {"r²SCAN": "+4", "r²SCAN+rVV10": "+4", "PBEsol": "+4", "HSE06": "+4", "DD-PBE0": "+4"}, "its_mean_energy_of_solution_eV": {"from_its_crystal": {"r²SCAN": 2.11, "r²SCAN+rVV10": 1.93, "PBEsol": 2.05}, "from_the_free_atom": {"r²SCAN": -5.81, "r²SCAN+rVV10": -6.42, "PBEsol": -7.1, "HSE06": -6.44, "DD-PBE0": -6.71}}, "references'_moments_μB": {"the_free_atom": 6.0}, "mean_charge_levels_over_the_valence_edge_eV": {"r²SCAN": {"+5/+4": 1.77, "+4/+3": 2.78, "+3/+2": 3.03, "+2/0": 3.28}, "r²SCAN+rVV10": {"+5/+4": 1.77, "+4/+3": 2.76, "+3/+2": 3.03, "+2/0": 3.25}, "PBEsol": {"+5/+4": 1.56, "+4/+3": 2.59, "+3/+2": 2.69, "+2/0": 2.8}, "HSE06": {"+5/+4": 2.51, "+4/+3": 3.59, "+3/+2": 3.84, "+2/0": 4.12}, "DD-PBE0": {"+5/+4": 3.19, "+4/+3": 4.28, "+3/+2": 4.54, "+2/0": 4.87}}, "methods_agree_on": {"the_stablest_charge": true, "the_sign_from_its_crystal": true, "the_sign_from_the_free_atom": true}, "by_charge": {"0": {"mean_from_its_crystal_eV": {"r²SCAN+rVV10": 4.78, "PBEsol": 4.68}, "mean_from_the_free_atom_eV": {"r²SCAN+rVV10": -3.58, "PBEsol": -4.47, "HSE06": -2.54, "DD-PBE0": -2.44}, "r²SCAN_lowest_sites": {"cell 1": {"from_its_crystal_eV": 5.32, "film's_bonds_changed": {"broken": {"Al–O": 6, "Hf–O": 4}, "made": {"Al–O": 2, "Hf–O": 7}}, "guest's_Bader_charge_e": 1.07, "cell's_moment_μB": 0, "highest_filled_level": {"over_the_film's_valence_edge_eV": 2.8, "share_on_the_guest": 0.43}}, "cell 2": {"film's_bonds_changed": {"broken": {"Al–O": 5, "Hf–O": 1}, "made": {"Al–O": 4, "Hf–O": 2}}, "neighbours_Å": "O 1.94, O 1.96, O 2.02, O 2.77", "guest's_Bader_charge_e": 0.79, "cell's_moment_μB": 0, "highest_filled_level": {"over_the_film's_valence_edge_eV": 2.58, "share_on_the_guest": 0.45}, "lowest_empty_level": {"over_the_film's_valence_edge_eV": 4.12, "share_on_the_guest": 0.47}, "atoms_within_3.6_Å_of_the_guest_xyz": "O -0.44 0.90 1.66; O -1.34 1.03 -0.98; O 0.96 -1.58 -0.82; Hf 1.25 2.04 1.10; O -2.38 -1.42 0.07; Hf -0.84 -2.53 -0.91; Hf 0.39 2.03 -2.08; Hf 2.62 -0.68 -1.46; O -0.27 -2.88 1.12; Al -2.89 -0.19 -1.29; O -1.67 -1.22 -2.43; O 0.11 0.31 -3.31; Hf -2.25 2.43 0.52; O 1.69 2.90 -0.67; O -0.41 3.34 0.77; O 0.18 -0.86 3.35; O 2.42 -1.66 1.92; O 2.34 1.09 -2.39"}}}, "+3": {"mean_from_its_crystal_eV": {"r²SCAN": 2.5, "r²SCAN+rVV10": 2.33, "PBEsol": 2.57}, "mean_from_the_free_atom_eV": {"r²SCAN": -5.42, "r²SCAN+rVV10": -6.03, "PBEsol": -6.57, "HSE06": -5.79, "DD-PBE0": -6.0}, "r²SCAN_lowest_sites": {"cell 1": {"from_its_crystal_eV": 2.82, "charge_correction_in_that_eV": 0.84, "film's_bonds_changed": {"broken": {"Al–O": 5, "Hf–O": 2}, "made": {"Al–O": 5, "Hf–O": 2}}, "guest's_Bader_charge_e": 2.0, "cell's_moment_μB": 1.0, "guest's_Hirshfeld_moment_μB": 0.69, "highest_filled_level": {"over_the_film's_valence_edge_eV": 2.06, "share_on_the_guest": 0.51}, "lowest_empty_level": {"over_the_film's_valence_edge_eV": 3.74, "share_on_the_guest": 0.46}}, "cell 2": {"charge_correction_in_that_eV": 0.72, "film's_bonds_changed": {"broken": {"Al–O": 11, "Hf–O": 15}, "made": {"Al–O": 8, "Hf–O": 12}}, "neighbours_Å": "O 2.04, O 2.05, O 2.07, O 2.08, O 2.09, O 2.32", "guest's_Bader_charge_e": 2.0, "cell's_moment_μB": 3.0, "guest's_Hirshfeld_moment_μB": 2.14, "highest_filled_level": {"over_the_film's_valence_edge_eV": 2.63, "share_on_the_guest": 0.57}}}}, "+4": {"mean_from_its_crystal_eV": {"r²SCAN": 2.11, "r²SCAN+rVV10": 1.93, "PBEsol": 2.05}, "mean_from_the_free_atom_eV": {"r²SCAN": -5.81, "r²SCAN+rVV10": -6.42, "PBEsol": -7.1, "HSE06": -6.44, "DD-PBE0": -6.71}, "r²SCAN_lowest_sites": {"cell 1": {"from_its_crystal_eV": 2.48, "charge_correction_in_that_eV": 1.63, "film's_bonds_changed": {"broken": {"Al–O": 5, "Hf–O": 2}, "made": {"Al–O": 4, "Hf–O": 2}}, "neighbours_Å": "O 1.80, O 1.95, O 1.97, O 1.97, O 2.10", "guest's_Bader_charge_e": 2.38, "cell's_moment_μB": 0, "highest_filled_level": {"over_the_film's_valence_edge_eV": 1.01, "share_on_the_guest": 0.49}, "lowest_empty_level": {"over_the_film's_valence_edge_eV": 3.21, "share_on_the_guest": 0.45}, "atoms_within_3.6_Å_of_the_guest_xyz": "O 1.17 1.23 0.61; O -0.86 -1.58 0.76; O -1.84 0.57 0.38; O -0.50 0.01 -1.90; O 1.15 -1.55 -0.83; Hf -1.51 1.91 -1.20; Al 0.88 -0.95 -2.61; Al -0.15 -2.98 -0.23; Al -2.77 -0.85 1.00; O -0.50 1.57 2.58; Al 2.62 -1.85 0.33; O 0.34 2.90 -1.51; Al 1.63 2.91 -0.32; O 2.09 -1.77 2.02; O 3.41 -0.29 0.06"}, "cell 2": {"charge_correction_in_that_eV": 1.42, "film's_bonds_changed": {"broken": {"Al–O": 11, "Hf–O": 15}, "made": {"Al–O": 8, "Hf–O": 13}}, "neighbours_Å": "O 1.97, O 1.97, O 1.98, O 2.02, O 2.04, O 2.35", "guest's_Bader_charge_e": 2.43, "cell's_moment_μB": 2.0, "guest's_Hirshfeld_moment_μB": 1.48, "highest_filled_level": {"over_the_film's_valence_edge_eV": 1.93, "share_on_the_guest": 0.61}, "lowest_empty_level": {"over_the_film's_valence_edge_eV": 2.9, "share_on_the_guest": 0.58}}}}, "+5": {"mean_from_its_crystal_eV": {"r²SCAN": 2.73, "r²SCAN+rVV10": 2.53, "PBEsol": 2.55}, "mean_from_the_free_atom_eV": {"r²SCAN": -5.2, "r²SCAN+rVV10": -5.83, "PBEsol": -6.59, "HSE06": -6.0, "DD-PBE0": -6.32}, "r²SCAN_lowest_sites": {"cell 1": {"charge_correction_in_that_eV": 2.58, "film's_bonds_changed": {"broken": {"Al–O": 6, "Hf–O": 1}, "made": {"Al–O": 4, "Hf–O": 2}}, "neighbours_Å": "O 1.80, O 1.89, O 1.93, O 1.94, O 2.05", "guest's_Bader_charge_e": 2.71, "cell's_moment_μB": 1.0, "guest's_Hirshfeld_moment_μB": 0.73, "highest_filled_level": {"over_the_film's_valence_edge_eV": 0.42, "share_on_the_guest": 0.58}, "lowest_empty_level": {"over_the_film's_valence_edge_eV": 2.11, "share_on_the_guest": 0.52}}, "cell 2": {"charge_correction_in_that_eV": 2.43, "film's_bonds_changed": {"broken": {"Al–O": 11, "Hf–O": 15}, "made": {"Al–O": 8, "Hf–O": 14}}, "neighbours_Å": "O 1.87, O 1.88, O 1.89, O 1.93, O 1.99, O 2.75", "guest's_Bader_charge_e": 2.78, "cell's_moment_μB": 1.0, "guest's_Hirshfeld_moment_μB": 0.73, "highest_filled_level": {"over_the_film's_valence_edge_eV": 1.07, "share_on_the_guest": 0.58}, "lowest_empty_level": {"over_the_film's_valence_edge_eV": 2.15, "share_on_the_guest": 0.56}}}}}, "doubts": ["The cells are too small for a higher charge, which may be stabler.", "Some of these results are doubtful; see the notes after them."], "notes_on_the_results": {"doubts": ["At charge 0 in cell 1, the film ends 0.44 eV lower in r²SCAN once the guest is taken out again, and that gain isn't counted.", "At charge +1 in cell 1, the film ends 0.44 eV lower in r²SCAN once the guest is taken out again, and that gain isn't counted.", "At charge +4, the cells' sites rank quite differently in DD-PBE0 than in r²SCAN, so the mean there is probably too high, and its levels unsure."]}, "run_times": ["the guest's starting places, by geometry alone, 2 runs: 18 to 19 s each on 4 vCPUs (Intel Xeon).", "relaxations with a learned potential, and not DFT, 24 runs (113 atoms): 7 to 31 s each on one shared H100.", "relaxations at each charge, in r²SCAN at the searches' cutoff, in our DFT code, 2 runs (113 atoms): 323 to 391 s each on one H100.", "single points in r²SCAN, then r²SCAN+rVV10, then PBEsol, with the search for lower states, in our DFT code, 14 runs (112 to 113 atoms): 82 to 733 s each on 8 vCPUs (AMD EPYC, AMD EPYC 9755, Intel Xeon).", "single points in HSE06, then DD-PBE0, with the search for lower states, in our DFT code, 2 runs (112 atoms): 20 to 22 s each on one H200.", "relaxations of the film with the guest taken out, in r²SCAN at the searches' cutoff, in our DFT code, 6 runs (112 atoms): 461 to 2,168 s each on 4 vCPUs (AMD EPYC 9755, Intel Xeon).", "single points in r²SCAN, with the search for lower states, in our DFT code, 6 runs (112 atoms): 107 to 426 s each on 8 vCPUs (AMD EPYC, AMD EPYC 9755, Intel Xeon).", "single points in HSE06, then DD-PBE0, with the search for lower states, in our DFT code, 12 runs (113 atoms): 26 to 74 s each on one H100.", "relaxations at each charge, in r²SCAN at the searches' cutoff, in our DFT code, 7 runs (113 atoms): 1,225 to 3,351 s each on 4 vCPUs (AMD EPYC, AMD EPYC 9755, Intel Xeon).", "the free atom in r²SCAN, in our DFT code (1 atoms): 44 s on 8 vCPUs (AMD EPYC).", "the free atom in r²SCAN+rVV10, in our DFT code (1 atoms): 45 s on 8 vCPUs (AMD EPYC).", "the free atom in PBEsol, in our DFT code (1 atoms): 18 s on 8 vCPUs (AMD EPYC).", "the free atom in HSE06, in our DFT code (1 atoms): 46 s on 8 vCPUs (AMD EPYC).", "the free atom in DD-PBE0, in our DFT code (1 atoms): 104 s on 8 vCPUs (Intel Xeon).", "the guest's own crystal, relaxed in r²SCAN, in our DFT code (1 atoms): 10 s on 8 vCPUs (AMD EPYC).", "the guest's own crystal, relaxed in r²SCAN+rVV10, in our DFT code (1 atoms): 9 s on 8 vCPUs (AMD EPYC).", "the guest's own crystal, relaxed in PBEsol, in our DFT code (1 atoms): 8 s on 8 vCPUs (AMD EPYC)."]}